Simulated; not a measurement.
{"formula": "YCoAg", "space_group": "Cmcm", "property": "orbital make-up of the electronic states", "method": {"name": "r²SCAN, with Löwdin's projections of the states", "program": "our DFT code", "known_error": "In our tests on 61 crystals, our DFT code and VASP agreed within 0.05 eV on a centre and 1 point on a share nine times in ten, but another choice of orbitals often changes a share by 10 to 60% of itself, and typically moves a centre by 0.1 eV, or by 0.3 for an early metal's d and 0.7 for a metal's p."}, "notes": ["Our DFT code projects the states on free atoms' orbitals, made orthogonal by Löwdin's method, and our own script averages over energy, so counts and shares are approximate.", "A shell's centre is the mean energy of the middle 80% of its filled states, over all its element's atoms, and its marks are the means around their 10% and 90% points. Its count includes its share of the bonds, so a formally empty shell has one too.", "Energies are from the Fermi level, and states are counted down to −12 eV, or −17 for Y 4d. A shell may have gaps between its marks, so its centre is a mean and needn't be a level. Weight in a distant band can pull a mark far out, and the centre too.", "Densities of states are of both spins, and are converged to about 5%, except beside narrow peaks and in dips. Those at the Fermi level are averaged over about 0.1 eV, so beside a steep edge they take in its tail.", "The rest of the states lies in shells that aren't named, such as most elements' outer s, or in no orbital, as between the atoms. Most metals' empty p shells aren't projected on, so their neighbours' counts and shares take in part of that weight.", "The d shell of Y is wide enough to take in part of the neighbours' states, so its weight in the filled states and at the Fermi level can be too high.", "The remaining notes are on the crystal's structure and ground state.", "r²SCAN puts the magnetic metals Cr, Fe and Co too low in energy beside many of their compounds, so one that has been made can seem unstable, most of all where that element is among its competing phases.", "r²SCAN can give a metal moments that are too large, or that the real one lacks, and can choose the wrong order."], "structure": {"cell": {"a": 3.839, "b": 16.215, "c": 3.788}, "sites": [["Y", "4c", 0, 0.102, 0.25], ["Co", "4c", 0, 0.4661, 0.25], ["Ag", "4c", 0, 0.2932, 0.25]], "relaxed_in": "r²SCAN", "starting_structure": "a calculated one from the Alexandria database"}, "values": {"filled_shells": {"Y 4d": {"electrons_per_atom": 2.2, "centre_eV": -2.03, "lower_mark_eV": -4.7, "upper_mark_eV": -0.4}, "Co 3d": {"electrons_per_atom": 7.8, "centre_eV": -2.18, "lower_mark_eV": -3.8, "upper_mark_eV": -0.8}, "Ag 4d": {"electrons_per_atom": 9.8, "centre_eV": -4.92, "lower_mark_eV": -5.5, "upper_mark_eV": -4.1}}, "states_at_the_fermi_level_per_eV_per_atom": 0.6, "mean_states_per_eV_per_atom_in_ranges_from_the_fermi_level": {"−1.5 to 0 eV": 0.8, "−0.3 to 0 eV": 0.55, "0 to 0.3 eV": 0.57, "0 to 1.5 eV": 0.63}, "shares_at_the_fermi_level_percent": {"Y 4d": 36, "Co 3d": 31, "Ag 4d": 2, "the rest": 31}, "states_at_the_fermi_level_per_eV_per_atom_of_its_element": {"Y 4d": 0.65, "Co 3d": 0.57, "Ag 4d": 0.028}}, "ground_state": {"method": "r²SCAN", "program": "our DFT code", "energy_above_hull_meV_per_atom": 76, "magnetic_order": "antiferromagnetic"}, "notes_on_the_results": {"notes": ["Within 1.5 eV of the Fermi level the density of states, per eV and atom and averaged over about 0.1 eV, is highest (1.11) at the lower end of that range. Within 1.5 eV of the Fermi level it is lowest (0.39) at +0.55 eV."]}, "run_times": {"this_property": ["Our DFT code, r²SCAN single point with density of states (12 atoms, 225 k-points, 1,224-point k-mesh for the density of states, spin-polarised): 80 s on 16 vCPUs (AMD EPYC)."]}}